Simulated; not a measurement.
{"step": "CHC* → C2* + H*", "face": "CoSi₂(111)", "about": "Part of a network of reactions for the thermal atomic layer deposition of CoSi2 on itself. The slab was cut from the crystal at rev-vdW-DF2's lattice (a = 5.349 Å), and is 10.7 Å thick, with its lowest 50% of atoms held and Si outermost. In rev-vdW-DF2 it had the lowest surface energy of 18 endings of 9 low-index faces that aren't polar, each in its smallest cell, at chemical potentials midway between those of the film's equilibria with its two neighbouring solids. In rev-vdW-DF2's tests of this slab with Cl, CO and an adatom, a finer k-mesh than the energies' moved an energy of adsorption by up to 0.02 eV (1.6%), a wider cell (where the site was the same) by 0.01 eV (1.2%), and more held layers by 0.09 eV (7.5%), where the percentages are of those energies' mean size.", "method": "Plane-wave PAW DFT in our DFT code. rev-vdW-DF2 made the structures and vibrations, from starts that learned potentials proposed, and r²SCAN+rVV10, optB88-vdW and RPBE are single points on those structures. optB88-vdW is close kin to rev-vdW-DF2, so their agreement shows little, and RPBE has no dispersion, so it binds large fragments too weakly. A star marks what is adsorbed. Each fragment is alone in its cell on a clean face, where a film that grows is crowded and rough. Energies are electronic, with no zero-point energy unless they say so. The slab is Co36Si72, with its lowest 54 atoms held, in a cell of 1.12 nm² by 25 Å, with a dipole correction. Its k-mesh is 2×2 shifted for structures and 3×3 shifted for energies, which are extrapolated from a Gaussian smearing of 0.2 eV. Each energy had a search for lower electronic states. rev-vdW-DF2's also tested for a magnet, and the other methods have spin only where it found one. Wavenumbers are with the slab held still, so by the reduced mass the stretch of a bond to one of its atoms is too low, by up to about half where that atom is much the lighter. Reactants and products are each at their lowest found, and apart, from runs that aren't among those timed here. Atoms count as bonded within 1.22 times the sum of their covalent radii plus 0.1 Å, and hollows of different stacking aren't told apart.", "search": "The learned potential PET-MAD began 18 scans and 40 guesses with the bonds half made, and refined the lowest, which it also tried at 24 other places. Another learned potential climbed from 32 copies of the lowest tops. DFT tried 2 of the lowest paths, and a lower one may exist. Moves between sites and conformers are taken to be faster than the step. One calculator jumped between all these structures, which is the likely cause of any warning on its trajectory's energy.", "known_errors": ["Against 15 barriers of small molecules on Ru, Rh, Ir and NiAl, derived from measurements (three are those of functionals that match molecular beams, one of them RPBE), the mean absolute error was 0.41 eV (46% of the mean size) in rev-vdW-DF2, 0.50 (55%) in r²SCAN+rVV10, 0.35 (39%) in optB88-vdW and 0.16 (18%) in RPBE. On average rev-vdW-DF2 put the 7 from the gas 0.56 eV (77%) too low, the 5 splittings on the surface 0.29 eV (31%) too low and the 3 recombinations 0.28 eV (22%) too high. In rev-vdW-DF2, 29 differences between them of over 0.2 eV (0.87 on average) were 58% off, and 86% had the right sign. So rev-vdW-DF2 missed our pass mark (0.2 eV and 25%, with differences under 50% off and 85% right in sign). RPBE met it. Trends between faces are barely tested. No measured case had a halogen, a precursor or a large ligand, or was on Mo or a silicide.", "A random 162 steps were searched again on PET-MAD alone, about three times as hard and from another seed. In rev-vdW-DF2 its top was over 0.1 eV lower (about 14% of a typical barrier) in 24, and that much higher in 11. Only 10 of the lower ones were converged saddles that lead to the products, and those were at most 0.5 eV lower.", "As a test of the program alone, VASP made r²SCAN+rVV10 single points on the same structures for 1099 steps of smaller fragments without spin. Its barriers differed from our DFT code's by a mean 0.004 eV (0.6% of their mean size), and by at most 0.03."], "outcome": "The top is a saddle that was converged on DFT's forces, with a negative curvature along its mode. DFT relaxations from its two sides gave the structures before and after it. Those could stop at 0.05 eV/Å, so either may be a shelf and no true minimum.", "top_above_the_reactants_eV": {"rev-vdW-DF2": 1.43, "r²SCAN+rVV10": 1.46, "optB88-vdW": 1.48, "RPBE": 1.44, "range": "0.05 eV, 3% of their mean size (0.05 eV without RPBE)"}, "reaction_energy_eV": {"rev-vdW-DF2": 0.5, "r²SCAN+rVV10": 0.44, "optB88-vdW": 0.48, "RPBE": 0.51, "range": "0.07 eV, 15% of their mean size (0.06 eV without RPBE)", "signs": "agree"}, "rates": {"about": "By transition-state theory, at kT/h over the highest in free energy of the top and the two sides, with no tunnelling, diffusion or count of equivalent paths. Where two fragments meet, a constant is per site, and is to be multiplied by both coverages. The adsorbate's atoms vibrate harmonically on a rigid slab, with imaginary modes and those under 50 cm⁻¹ raised to that, which understates the entropy of what is loosely bound.", "°C": [200, 300, 400], "forward": {"rev-vdW-DF2_zero_point_change_to_the_top_eV": -0.16, "rev-vdW-DF2_prefactor_over_the_top_at_300_°C_per_s": "1.0e+13", "log10_rate_constant_per_s": {"rev-vdW-DF2": [-0.7, 1.8, 3.5], "r²SCAN+rVV10": [-1.0, 1.5, 3.3], "optB88-vdW": [-1.1, 1.4, 3.2], "RPBE": [-0.8, 1.7, 3.4], "range": [0.4, 0.4, 0.3], "range_without_RPBE": [0.4, 0.4, 0.3]}}, "backward": {"rev-vdW-DF2_zero_point_change_to_the_top_eV": -0.06, "rev-vdW-DF2_prefactor_over_the_top_at_300_°C_per_s": "7.7e+12", "log10_rate_constant_per_s": {"rev-vdW-DF2": [3.5, 5.2, 6.3], "r²SCAN+rVV10": [2.5, 4.4, 5.7], "optB88-vdW": [2.8, 4.6, 5.9], "RPBE": [3.5, 5.2, 6.4], "range": [1.0, 0.8, 0.7], "range_without_RPBE": [1.0, 0.8, 0.6]}}}, "in_rev-vdW-DF2": {"apart": {"CHC*": "C to 1 Co and 1 Si (×2)", "C2*": "C to 1 Co and 1 Si (×2)", "H*": "H to 1 Co and 1 Si"}, "along_the_path": {"before": {"eV_against_the_top_on_the_structures_mesh": -1.44, "parting_C2–H3_Å": 1.1, "bonded": "C to 1 Co and 1 Si (×2)"}, "top": {"eV_against_the_top_on_the_structures_mesh": 0.0, "parting_C2–H3_Å": 1.36, "bonded": "C to 1 Co and 1 Si (×2)"}, "after": {"eV_against_the_top_on_the_structures_mesh": -0.91, "parting_C2–H3_Å": 2.56, "bonded": "C to 1 Co and 1 Si (×2); H to 1 Co and 1 Si"}}, "at_the_top": {"bonds_to_the_slab_Å": {"C1–Si(s)": [1.83], "C1–Co(s)": [2.05], "C2–Si(s)": [1.86], "C2–Co(s)": [2.17]}, "own_bonds_Å": {"C1–C2": 1.31, "C2–H3": 1.36}, "bader_charge_e": -1.63, "bader_charges_e": {"C1": -0.84, "C2": -0.82, "H3": 0.04}, "work_function_eV": {"clean": 5.15, "with_it": 5.15}, "d_band_centre_of_the_bonded_atoms_when_clean_eV": -1.26, "largest_move_of_a_slab_atom_Å": 0.25, "wavenumbers_cm-1": "1010i 232 334 387 464 583 844 1203 1548", "structure_Å": "C1 0.00 0.00 1.24; C2 -1.29 -0.27 1.27; H3 -1.58 -1.56 0.96; Co(s) -0.66 0.70 -0.57; Si(s) 1.42 -0.40 0.17; Si(s) -2.72 -0.27 0.09"}}, "run_times": ["a search for a fragment's poses with the learned potential PET-MAD (111 atoms): 253 s on 16 vCPUs (AMD EPYC).", "a search for a step's saddles with the learned potential PET-MAD (111 atoms): 1,327 s on 16 vCPUs (AMD EPYC).", "rev-vdW-DF2 search for a saddle and its ends in our DFT code, with the learned potential PET-MAD choosing the steps (111 atoms): 674 s on 16 vCPUs (AMD EPYC).", "rev-vdW-DF2 relaxation of a slab in our DFT code (108 atoms): 32 s on 16 vCPUs (AMD EPYC).", "rev-vdW-DF2 single point on a slab in our DFT code, with a search for lower electronic states, 3 runs (108 to 111 atoms): 21 to 439 s each on 16 vCPUs (AMD EPYC).", "r²SCAN+rVV10 single point on a slab in our DFT code, with a search for lower electronic states, 2 runs (108 to 111 atoms): 135 to 266 s each on 16 vCPUs (AMD EPYC).", "optB88-vdW single point on a slab in our DFT code, with a search for lower electronic states, 2 runs (108 to 111 atoms): 38 to 65 s each on 16 vCPUs (AMD EPYC).", "RPBE single point on a slab in our DFT code, with a search for lower electronic states, 2 runs (108 to 111 atoms): 31 to 48 s each on 16 vCPUs (AMD EPYC).", "searches for saddles and their ends with a learned potential, and not DFT (111 atoms): 17 s on one shared H100.", "rev-vdW-DF2 force constants of an adsorbate by finite differences in our DFT code (111 atoms): 307 s on 16 vCPUs (AMD EPYC)."]}